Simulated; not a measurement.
{"formula": "Ho5Ge3C", "space_group": "P6_3/mcm", "property": "Bader charges", "method": {"name": "r²SCAN, with Bader's analysis of the density", "program": "our DFT code", "known_error": "In our tests on ten compounds of lanthanides with 4f in the core, our DFT code's charge on the lanthanide was 0.03 to 0.08 e higher than VASP's, and no other element's differed by more."}, "notes": ["Sites are numbered by element in the order of the structure's list, and are given only where an element's atoms differ by 0.05 e or more.", "A Bader charge is not an oxidation state: in a salt it's usually smaller, and in an alloy it also counts how the atoms share the space.", "Our own script averages the atoms' charges, and gives any maximum of the density on a bond between two like atoms of a non-metal or metalloid to those atoms.", "Electrons between the atoms, as in an electride, count as an atom's unless the density has a maximum there.", "The remaining notes are on the crystal's structure and ground state.", "Ho is calculated as trivalent, with its 4f electrons held in the core, so their moment and levels are left out. Its PAW file is pslibrary's, regenerated with an added f projector that was set by agreement with VASP."], "structure": {"cell": {"a": 8.404, "c": 6.45}, "sites": [["Ho", "4d", "1/3", "2/3", 0], ["Ho", "6g", 0.2201, 0, 0.25], ["Ge", "6g", 0.5895, 0, 0.25], ["C", "2b", 0, 0, 0]], "relaxed_in": "r²SCAN", "starting_structure": "a calculated one from the Materials Project"}, "values": {"mean_charges_e": {"Ho": 1.55, "Ge": -1.9, "C": -2.05}, "charges_of_unlike_sites_e": {"Ho1": 1.45, "Ho2": 1.61}, "mean_basin_volumes_Å3": {"Ho": 17.0, "Ge": 31.7, "C": 16.9}}, "ground_state": {"method": "r²SCAN", "program": "our DFT code", "energy_above_hull_meV_per_atom": 14, "magnetic_order_without_4f_moments": "none"}, "run_times": {"this_property": ["Our DFT code, r²SCAN single point with Bader charges (18 atoms, 288 k-points): 23 s on 16 vCPUs (AMD EPYC)."]}}